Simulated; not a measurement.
{"formula": "KEu4F10", "space_group": "I4/m", "property": "relaxed structure and formation energy", "method": {"name": "r²SCAN", "program": "dft", "known_error": "On oxides and halides in our tests, it missed measured formation enthalpies by 0.07 eV per atom and volumes by 1% on average. Its competing phases and elements may have used any of our builds. Put on one zero, their energies agreed within 0.13 meV per atom in nine of ten, but about one magnetic run in fifty ended in another state."}, "notes": ["A learned potential took the relaxation's first steps, and DFT finished it. No distortion of lower symmetry was looked for, except any that an order of spins or orbitals brings, so the crystal may be unstable against one.", "The hull is built from a list of measured and predicted phases of these elements, in the same method. Most of those were relaxed by a learned potential and then loosely by DFT, which in a few left the potential's cell as it was.", "The states at the Fermi level are averaged over about 0.1 eV.", "A label such as F1 counts that element's sites, in the structure's order.", "The formation energy is relative to bcc K, distorted bcc Eu (antiferromagnetic in r²SCAN) and F₂ molecules.", "Our list of phases has no other structure of this formula, so none was compared.", "r²SCAN puts Eu's filled 4f levels too high, which narrows the gap of a compound of divalent Eu or closes it, and its volume can be 5% too small.", "Without a U, r²SCAN can turn an insulating oxide or halide with moments into a metal.", "r²SCAN can choose the wrong magnetic order in a metal."], "caution": "Some of these results are doubtful; see the notes after them.", "values": {"formation_energy_eV_per_atom": -4.051, "energy_above_hull_meV_per_atom": 0, "cohesive_energy_eV_per_atom": 5.28, "band_gap_eV": 0.0, "states_at_fermi_level_per_eV_per_atom": 1.1, "unenhanced_sommerfeld_coefficient_mJ_per_K2_per_mol_of_atoms": 2.59, "density_g_per_cm3": 5.75, "volume_Å3_per_atom": 16.11, "magnetic_order": "ferromagnetic", "kind_of_order_is_decided_in_this_method": false, "net_moment_μB_per_formula_unit": 27.0, "dimensions_of_bonding": 3, "is_polar": false, "nearest_neighbours_Å": {"Eu–F": 2.45, "K–F": 2.64}, "neighbours": {"K": "8 F at 2.64 Å [KF₈ cube]", "Eu": "8 F (4 at 2.45, 2 at 2.46 and 2 at 2.52 Å) [EuF₈ cube]", "F1": "4 Eu at 2.52 Å", "F2": "3 Eu (2 at 2.45 and 1 at 2.46 Å) and 1 K at 2.64 Å"}, "lowest_mixture_of_other_formulas": [{"formula": "Eu3F7", "space_group": "Pnma", "share_of_atoms": 0.667, "formation_energy_eV_per_atom": -4.212, "structure_is_by_analogy": true}, {"formula": "EuF2", "space_group": "Fm-3m", "share_of_atoms": 0.2, "formation_energy_eV_per_atom": -4.09, "structure_is_from": "the Materials Project"}, {"formula": "KF", "space_group": "Fm-3m", "share_of_atoms": 0.133, "formation_energy_eV_per_atom": -2.929, "structure_is_from": "the Materials Project"}], "energy_above_that_mixture_meV_per_atom": -35}, "structure": {"cell": {"a": 9.136, "c": 5.79}, "sites": [["K", "2a", 0, 0, 0], ["Eu", "8h", 0.2017, 0.3976, 0], ["F", "4d", 0, 0.5, 0.25], ["F", "16i", 0.1031, 0.2122, 0.2632]], "relaxed_in": "r²SCAN", "before_relaxation": {"source": "a guess, made by putting other elements into another crystal's structure, and relaxing or resizing it with learned potentials", "space_group": "I4/m", "cell": {"a": 9.134, "c": 5.78}, "sites": [["K", "2a", 0, 0, 0], ["Eu", "8h", 0.2021, 0.3982, 0], ["F", "4d", 0, 0.5, 0.25], ["F", "16i", 0.1033, 0.2115, 0.262]]}}, "notes_on_the_results": {"notes": ["Through its 8 F, Eu shares edges with 9 Eu. That count leaves out K.", "The relaxed crystal is itself among the listed phases, one built by analogy with a form of KBa₄F₁₀.", "The magnetic order is undecided, since the lowest states are too close to rank with confidence.", "Its Fermi level lies less than 0.1 eV below a gap of about 1.5 eV, with 1 hole between them for every 15 atoms."]}, "run_times": {"relaxation_and_ground_state": ["The learned potential PET-OMat, first guess at the structure, which DFT may not use (15 atoms): 10 s on 4 vCPUs (Intel Xeon).", "r²SCAN single point, 2 runs (15 atoms, spin-polarised): 20 s (45 k-points) and 20 s (108 k-points, light settings) on 4 vCPUs (Intel Xeon).", "r²SCAN single point, 14 runs (spin-polarised): from 5 s (30 atoms, 54 k-points, light settings) to 2.3 min (30 atoms, 180 k-points) on 16 vCPUs, summing to 5.7 min.", "r²SCAN relaxation (15 atoms, 160 k-points, spin-polarised, 4 steps): 10 s on 16 vCPUs (AMD EPYC).", "r²SCAN single point with band energies, 2 runs (15 atoms, 360 k-points, spin-polarised): 9 s (bands at 9 k-points) and 19 s (bands at 125 k-points) on 16 vCPUs (AMD EPYC).", "Together these used 1.7 vCPU-hours."]}}